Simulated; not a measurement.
{"formula": "Rh4BiSb12", "space_group": "Im-3", "property": "Mössbauer parameters", "of": {"nucleus": "121Sb"}, "method": {"name": "r²SCAN", "program": "dft", "known_error": "In our tests its isomer shifts missed 16 measured ones by 0.5 mm/s on average, and its quadrupole couplings missed 83 measured ones of various elements, three of them Sb's, by 10% in the median."}, "notes": ["The parameters are for atoms at rest. Velocities are for the γ ray of 37.13 keV. The coupling is eQVzz, for the ground level's tabulated quadrupole moment Q of −543 mb (Stone, IAEA, INDC(NDS)-0833, 2021).", "The isomer shift is against InSb, from the density at the nucleus by a straight line that is fitted to the measured shifts of 16 sites. In our tests that line put InSb itself at +0.47 mm/s, and not at zero. How well it ranks similar crystals hasn't been tested.", "Spin–orbit coupling is left out, which can move the gradients at and beside Bi and Sb. In our tests it moved some heavy elements' by next to nothing, and Bi's in Bi₂Se₃ by over half."], "values": {"sites": {"Sb": {"isomer_shift_mm_per_s": -0.92, "quadrupole_coupling_mm_per_s": 7.66, "Vzz_1e21_V_per_m2": -17.5, "asymmetry": 0.75, "Vzz_axis": "along ⟨100⟩"}}}, "structure": {"cell": {"a": 9.379}, "sites": [["Rh", "8c", 0.25, 0.25, 0.25], ["Bi", "2a", 0, 0, 0], ["Sb", "24g", 0, 0.1535, 0.337]], "relaxed_in": "r²SCAN", "starting_structure": "a calculated one from the Alexandria database"}, "ground_state": {"method": "r²SCAN", "program": "dft", "energy_above_hull_meV_per_atom": 87, "magnetic_order": "none"}, "notes_on_the_results": {"notes": ["By Löwdin's projections, Sb's valence shell holds 1.70 s and 3.24 p electrons, of which the p orbital along the axis of Vzz holds 1.18 electrons, and the two across it 1.03 each on average. These counts move charge from anions to cations, so they compare only between sites with like neighbours, and to about 0.03 electron. In our tests an imbalance of under 0.2 electron followed the gradient poorly. In a few test crystals an s electron was worth about −19 mm/s of shift, and a p electron +1."]}, "run_times": {"this_property": ["r²SCAN single point with electric field gradients (17 atoms, 8×8×8 k-mesh): 6 s on 16 vCPUs (AMD EPYC).", "r²SCAN single point with electric field gradients (17 atoms, 6×6×6 k-mesh): 11 s on 4 vCPUs (AMD EPYC).", "r²SCAN single point (17 atoms, 6×6×6 k-mesh): 19 s on 4 vCPUs (AMD EPYC).", "Together these used 3.6 vCPU-minutes."]}}